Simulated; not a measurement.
{"formula": "Tl3SbBr6", "space_group": "P4_2/m", "property": "effective masses", "method": {"name": "r²SCAN+rVV10 without spin–orbit coupling or phonons, as the bare bands' conductivity masses, averaged over each edge's carriers at 300 K", "program": "The DFT code and BoltzTraP2 26.3.1", "known_error": "Without spin–orbit coupling, masses in compounds of Tl, Pb, Bi, Po or At can be far off, and in our tests on two lead chalcogenides were about four times the measured ones or more."}, "notes": ["A carrier's mass is the harmonic mean over directions.", "The distance to the next band is the least at one k-point, among the states within 0.1 eV of the edge.", "Spin–orbit coupling on its heavy atoms can change the masses markedly.", "The remaining notes are on the crystal's structure and ground state.", "Without spin–orbit coupling, the gap in r²SCAN+rVV10 of a halide of Tl or Pb is typically about 10% too narrow.", "With spin–orbit coupling a gap in r²SCAN+rVV10 is usually too narrow, so it needn't be nearer the real one than the gap without."], "caution": "The crystal's structure or ground state is in some doubt; see the notes after the results.", "structure": {"cell": {"a": 9.213, "c": 7.619}, "sites": [["Tl", "2a", 0, 0, 0], ["Tl", "4j", 0.4121, 0.2313, 0], ["Sb", "2c", 0, 0.5, 0], ["Br", "4j", 0.2973, 0.5664, 0], ["Br", "8k", 0.0659, 0.2943, 0.2569]], "relaxed_in": "r²SCAN+rVV10", "starting_structure": "a guess, made by putting other elements into another crystal's structure, and relaxing or resizing it with learned potentials"}, "values": {"electron_mass_mₑ": 0.6, "electron_masses_by_direction_mₑ": {"in the ab plane": 0.71, "along c": 0.46}, "electron_density_of_states_mass_mₑ": 0.57, "effective_density_of_conduction_states_at_300_K_per_cm3": 1.1e+19, "conduction_bottom_at": "Γ", "distance_to_the_next_conduction_band_eV": 0.1, "hole_mass_mₑ": 0.97, "hole_masses_by_direction_mₑ": {"in the ab plane": 0.71, "along c": 3.6}, "hole_density_of_states_mass_mₑ": 2.0, "effective_density_of_valence_states_at_300_K_per_cm3": 7.2e+19, "valence_top_at": "X", "distance_to_the_next_valence_band_eV": 0.0}, "ground_state": {"method": "r²SCAN+rVV10", "program": "dft", "energy_above_hull_meV_per_atom": 1, "magnetic_order": "none"}, "notes_on_the_results": {"notes": ["The remaining notes are on the crystal's structure and ground state.", "Learned potentials relaxed some other structures of this formula and put them higher, and DFT didn't calculate them, so one may still be lower."]}, "run_times": {"this_property": ["r²SCAN+rVV10 single point with band energies, 6 runs (20 atoms, 3×3×3 k-mesh): from 17 s (bands at 20 k-points) to 2.1 min (bands at 320 k-points) on 16 vCPUs, summing to 7.2 min.", "BoltzTraP2, band interpolation and Boltzmann transport (20 atoms, 6 bands, 426 irreducible k-points): 8 s on 4 vCPUs (AMD EPYC).", "Together these used 1.9 vCPU-hours."]}}